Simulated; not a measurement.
{"formula": "La2Ni3RuP4", "space_group": "P-4m2", "property": "relaxed structure and formation energy", "method": {"name": "r²SCAN", "program": "dft", "known_error": "On magnetic metals in our tests, it missed measured formation enthalpies by 0.08 eV per atom and volumes by 2% on average. Its competing phases and elements may have used any of our builds. Put on one zero, their energies agreed within 0.13 meV per atom in nine of ten, but about one magnetic run in fifty ended in another state."}, "notes": ["A learned potential took the relaxation's first steps, and DFT finished it. No distortion of lower symmetry was looked for, except any that an order of spins or orbitals brings, so the crystal may be unstable against one.", "The hull is built from a list of measured and predicted phases of these elements, in the same method. Most of those were relaxed by a learned potential and then loosely by DFT, which in a few left the potential's cell as it was.", "In our tests the cohesive energies of 22 transition metals missed by 0.4 eV per atom on average, and a compound carries its elements' errors in proportion.", "The states at the Fermi level are averaged over about 0.1 eV.", "A label such as Ni1 counts that element's sites, in the structure's order.", "Our list of phases has no other structure of this formula, so none was compared."], "caution": "Some of these results are doubtful; see the notes after them.", "structure": {"cell": {"a": 4.085, "c": 9.446}, "sites": [["La", "2g", 0, 0.5, 0.2594], ["Ni", "1a", 0, 0, 0], ["Ni", "2g", 0, 0.5, 0.6081], ["Ru", "1b", 0.5, 0.5, 0], ["P", "1c", 0.5, 0.5, 0.5], ["P", "1d", 0, 0, 0.5], ["P", "2g", 0, 0.5, 0.8669]], "relaxed_in": "r²SCAN", "before_relaxation": {"source": "a calculated one from the Alexandria database", "space_group": "P-4m2", "cell": {"a": 4.089, "c": 9.493}, "sites": [["La", "2g", 0, 0.5, 0.2597], ["Ni", "1a", 0, 0, 0], ["Ni", "2g", 0, 0.5, 0.6111], ["Ru", "1b", 0.5, 0.5, 0], ["P", "1c", 0.5, 0.5, 0.5], ["P", "1d", 0, 0, 0.5], ["P", "2g", 0, 0.5, 0.8656]]}}, "values": {"formation_energy_eV_per_atom": -1.042, "energy_above_hull_meV_per_atom": 61, "cohesive_energy_eV_per_atom": 5.21, "band_gap_eV": 0.0, "states_at_fermi_level_per_eV_per_atom": 0.32, "unenhanced_sommerfeld_coefficient_mJ_per_K2_per_mol_of_atoms": 0.76, "density_g_per_cm3": 7.15, "volume_Å3_per_atom": 15.76, "magnetic_order": "ferromagnetic", "kind_of_order_is_decided_in_this_method": false, "net_moment_μB_per_formula_unit": 0.63, "dimensions_of_bonding": 3, "is_polar": false, "nearest_neighbours_Å": {"Ni–P": 2.28, "Ru–P": 2.4, "La–P": 3.06}, "neighbours": {"La": "8 P (4 at 3.06 and 4 at 3.13 Å), 7 Ni (4 at 3.15, 2 at 3.19 and 1 at 3.29 Å) and 2 Ru at 3.19 Å [1 more P at 3.71 Å]", "Ni1": "4 P at 2.40 Å, 4 Ru at 2.89 Å and 4 La at 3.19 Å [NiP₄ tetrahedron, angles 106 to 117°]", "Ni2": "5 P (4 at 2.28 and 1 at 2.44 Å) and 5 La (4 at 3.15 and 1 at 3.29 Å) [distorted NiP₅ square pyramid]", "Ru": "4 P at 2.40 Å, 4 Ni at 2.89 Å and 4 La at 3.19 Å [RuP₄ tetrahedron, angles 106 to 117°]", "P1 and P2": "4 Ni at 2.28 Å and 4 La at 3.06 Å", "P3": "3 Ni (2 at 2.40 and 1 at 2.44 Å), 2 Ru at 2.40 Å and 4 La at 3.13 Å"}, "shortest_distances_of_other_pairs_Å": {"Ni–Ni": 3.54}, "lowest_mixture_of_other_formulas": [{"formula": "LaNi5P3", "space_group": "Cmcm", "share_of_atoms": 0.54, "formation_energy_eV_per_atom": -0.864, "structure_is_from": "the Materials Project"}, {"formula": "LaP", "space_group": "Fm-3m", "share_of_atoms": 0.2, "formation_energy_eV_per_atom": -1.823, "structure_is_from": "the Materials Project"}, {"formula": "LaRu2P2", "space_group": "I4/mmm", "share_of_atoms": 0.2, "formation_energy_eV_per_atom": -1.155, "structure_is_from": "the Materials Project"}, {"formula": "RuP2", "space_group": "Pnnm", "share_of_atoms": 0.06, "formation_energy_eV_per_atom": -0.69, "structure_is_from": "the Materials Project"}], "energy_above_that_mixture_meV_per_atom": 61}, "notes_on_the_results": {"notes": ["Through its 8 P, La shares faces with 4 La and 5 Ni, edges with 4 La, 2 Ni and 2 Ru, and corners with 4 La, 8 Ni and 4 Ru. Through its 4 P, Ni1 shares edges with 4 La and 4 Ru, and corners with 8 La and 8 Ni (Ni–P–Ni 117 to 122°). Through its 5 P, Ni2 shares faces with 5 La, edges with 4 Ni, and corners with 4 La, 6 Ni (Ni–P–Ni 122 to 127°) and 2 Ru. Through its 4 P, Ru shares edges with 4 La and 4 Ni, and corners with 8 La, 4 Ni and 4 Ru (Ru–P–Ru 117°).", "The formation energy is relative to double hcp La, ferromagnetic fcc Ni, hcp Ru and black P (measured enthalpies usually start from red P or else from white P, which lies higher).", "The magnetic order is undecided, since the lowest states are too close to rank with confidence. DFT often gives a metal weak moments that the real one lacks, so this one's may not be real."]}, "run_times": {"relaxation_and_ground_state": ["The learned potential PET-OMat, first guess at the structure, which DFT may not use (10 atoms): 10 s on 4 vCPUs (AMD EPYC).", "r²SCAN single point, 8 runs: from 11 s (10 atoms, 200 k-points, spin-polarised, light settings) to 51 s (20 atoms, 98 k-points, spin-polarised, light settings) on 4 vCPUs (AMD EPYC), summing to 3.2 min.", "r²SCAN single point, 5 runs (spin-polarised): from 16 s (10 atoms, 576 k-points) to 31 s (40 atoms, 54 k-points, light settings) on 16 vCPUs (AMD EPYC), summing to 1.8 min.", "r²SCAN relaxation, 3 runs (spin-polarised): from 20 s (10 atoms, 256 k-points, 6 steps) to 57 s (20 atoms, 288 k-points, 4 steps) on 16 vCPUs (AMD EPYC), summing to 98 s.", "r²SCAN single point (10 atoms, 196 k-points, spin-polarised, light settings): 39 s on 4 vCPUs (AMD EPYC).", "r²SCAN single point, 2 runs (20 atoms, spin-polarised, light settings): 63 s (108 k-points) and 82 s (128 k-points) on 16 vCPUs (AMD EPYC).", "r²SCAN single point with band energies (10 atoms, 576 k-points, bands at 148 k-points, spin-polarised): 32 s on 16 vCPUs (AMD EPYC).", "Together these used 2.0 vCPU-hours."]}}